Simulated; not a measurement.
{"formula": "SnWF6", "space_group": "C2/c", "property": "orbital make-up of the electronic states", "method": {"name": "r²SCAN+U (U = 3 eV on W), with Löwdin's projections of the states", "program": "our DFT code", "known_error": "In our tests on eleven compounds of Cr to Ni, VASP's U, which acts on other orbitals than our DFT code's, gave the d states 1 to 9 points more of the valence edge, in one made the lowest empty state another band's, and moved the d states' centre up by up to 0.4 eV and the anion's p down by up to 0.6 in the five where those were compared, while another choice of orbitals often changes a share by 10 to 60% of itself."}, "notes": ["Our DFT code projects the states on free atoms' orbitals, made orthogonal by Löwdin's method, and our own script averages over energy, so counts and shares are approximate.", "A shell's centre is the mean energy of the middle 80% of its filled states, over all its element's atoms, and its marks are the means around their 10% and 90% points. Its count includes its share of the bonds, so a formally empty shell has one too.", "What a shell has below the lowest energy that is counted, as in the 2s bands of N, O and F, is left out, so its count can be short.", "Energies are from the valence-band top, and states are counted down to −12 eV, or −17 for Sn 5s. A shell may have gaps between its marks, so its centre is a mean and needn't be a level. Weight in a distant band can pull a mark far out, and the centre too.", "The U lowers the filled states of the shell that it acts on and raises the empty ones, so these figures depend on its size.", "The shares of the highest filled and the lowest empty state are means over any states that are degenerate with them. Those within 0.3 eV can differ, since a flatter band nearby can outweigh that state.", "The rest of the states lies in shells that aren't named, such as most elements' outer s, or in no orbital, as between the atoms. Most metals' empty p shells aren't projected on, so their neighbours' counts and shares take in part of that weight.", "These states are calculated without spin–orbit coupling, which would split Sn 5p and W 5d.", "The remaining notes are on the crystal's structure and ground state.", "The gap in r²SCAN+U may be too narrow, but a U on Mo or W can also open a gap in a crystal that is really a metal.", "The magnetic orders were compared without spin–orbit coupling, which is strong on W, and can change which is lowest.", "r²SCAN+U can choose the wrong magnetic order, or give one to a crystal that really has none."], "caution": "The crystal's structure or ground state is in some doubt; see the notes after the results.", "structure": {"cell": {"a": 10.221, "b": 5.036, "c": 10.02, "beta": 102.92}, "sites": [["Sn", "4e", 0, 0.2476, 0.25], ["W", "4c", 0.25, 0.25, 0], ["F", "8f", 0.0831, 0.0836, 0.8761], ["F", "8f", 0.1438, 0.4317, 0.498], ["F", "8f", 0.1859, 0.1243, 0.1603]], "relaxed_in": "r²SCAN+U (U = 3 eV on W)", "starting_structure": "a calculated one from the Alexandria database"}, "values": {"filled_shells": {"Sn 5s": {"electrons_per_atom": 1.8, "centre_eV": -3.95, "lower_mark_eV": -8.6, "upper_mark_eV": -1.7}, "Sn 5p": {"electrons_per_atom": 0.7, "centre_eV": -5.05, "lower_mark_eV": -7.3, "upper_mark_eV": -1.7}, "W 5d": {"electrons_per_atom": 3.3, "centre_eV": -4.07, "lower_mark_eV": -7.2, "upper_mark_eV": -0.2}, "F 2p": {"electrons_per_atom": 5.6, "centre_eV": -5.24, "lower_mark_eV": -7.1, "upper_mark_eV": -3.9}}, "shares_within_0.3_eV_of_the_valence_band_top_percent": {"W 5d": 61, "F 2p": 35, "Sn 5p": 1, "Sn 5s": 1, "the rest": 2}, "shares_within_0.3_eV_of_the_conduction_band_bottom_percent": {"W 5d": 76, "F 2p": 18, "Sn 5p": 3, "the rest": 3}, "shares_of_the_highest_filled_state_percent": {"W 5d": 55, "F 2p": 38, "Sn 5s": 5, "Sn 5p": 1, "the rest": 2}, "shares_of_the_lowest_empty_state_percent": {"W 5d": 75, "F 2p": 16, "Sn 5p": 6, "the rest": 4}, "other_spins_edge_below_the_valence_band_top_eV": 1.56, "other_spins_edge_above_the_conduction_band_bottom_eV": 0.97, "top_and_bottom_have_opposite_spins": false}, "ground_state": {"method": "r²SCAN+U", "program": "our DFT code", "energy_above_hull_meV_per_atom": 0, "magnetic_order": "ferromagnetic", "kind_of_order_is_decided_in_this_method": false}, "notes_on_the_results": {"notes": ["The remaining notes are on the crystal's structure and ground state.", "The magnetic order is undecided, since the lowest states are too close to rank with confidence.", "The gap depends on the order: in r²SCAN+U and on the same k-points, another state, with opposed spins and no net moment, has a gap that is 0.14 eV wider.", "The electrons with a U may settle in several states, and this is the lowest that a search found in this cell."]}, "run_times": {"this_property": ["Our DFT code, r²SCAN+U single point with density of states (16 atoms, 108 k-points, 1,014-point k-mesh for the density of states, spin-polarised): 84 s on 16 vCPUs (AMD EPYC)."]}}